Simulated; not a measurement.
{"formula": "Li2CO3", "space_group": "C2/c", "property": "relaxed structure and ground state", "method": {"name": "r²SCANh", "program": "dft", "in_general": "The crystal is relaxed with density functional theory in a plane-wave PAW code, using r²SCANh, a hybrid of r²SCAN with a tenth of exact exchange, with spin. DFT starts from a learned potential's guess (PET-MAD or PET-OMat) where that lies near the starting structure, and from the starting structure too where the guess goes far. A few collinear magnetic orders are tried wherever a moment survives, and the relaxation keeps the starting symmetry unless such an order lowers it. All this is at 0 K, for perfectly ordered crystals, without zero-point energy, spin–orbit coupling, a Hubbard U or long-range dispersion forces. Here r²SCAN relaxes each crystal first and searches its magnetic orders. r²SCANh then relaxes it again on a coarser k-mesh, and its energy is corrected to the usual mesh by the change that r²SCAN shows between the two. That leaves an error of about 2 meV per atom in an insulator, and up to 20 in a metal. Where both functionals give a crystal no moments and a gap of over 0.15 eV, and r²SCAN shows that the coarser mesh displaces its structure, that is corrected in the same way."}, "structure": {"cell": {"a": 8.291, "b": 4.959, "c": 6.122, "beta": 114.13}, "sites": [["Li", "8f", 0.1971, 0.0523, 0.3369], ["C", "4e", 0, 0.5659, 0.25], ["O", "4e", 0, 0.8216, 0.25], ["O", "8f", 0.1466, 0.4355, 0.3135]], "relaxed_in": "r²SCANh", "starting_structure": "a measured one from the Crystallography Open Database", "before_relaxation": {"space_group": "C2/c", "cell": {"a": 8.353, "b": 4.974, "c": 6.189, "beta": 114.68}, "sites": [["Li", "8f", 0.1955, 0.0557, 0.3312], ["C", "4e", 0, 0.5676, 0.25], ["O", "4e", 0, 0.8231, 0.25], ["O", "8f", 0.1468, 0.4366, 0.3136]]}}, "values": {"volume_Å3_per_atom": 9.57, "density_g_per_cm3": 2.14, "formation_energy_eV_per_atom": -2.038, "band_gap_eV": 6.92, "least_direct_gap_eV": 7.05, "magnetic_order": "none"}, "measured": ["Measured at an unlisted temperature: a = 8.353 Å, b = 4.974 Å, c = 6.189 Å and β = 114.68° (Idemoto et al., Journal of Physics and Chemistry of Solids, 1998; COD 9009642). The relaxed volume is 1.7% smaller. In the measured cell, the relaxed fractional coordinates put every atom within 0.04 Å of its measured place."], "notes_on_the_results": {"notes": ["Relaxed Li₂CO₃: space group C2/c, 12 atoms in the primitive cell, 9.57 Å³ per atom, 2.14 g/cm³", "Neighbours: Li has 4 O at 1.88 to 2.00 Å [LiO₄ tetrahedron, angles 94 to 116°]. C has 3 O (1 at 1.27 and 2 at 1.29 Å). O1 has 1 C at 1.27 Å and 2 Li at 1.88 Å. O2 has 1 C at 1.29 Å and 3 Li (1 at 1.94, 1 at 1.96 and 1 at 2.00 Å). The shortest Li–Li distance is 2.68 Å.", "Formation energy: −2.038 eV per atom, from bcc Li (space group Im-3m), graphite (space group P6_3/mmc) and O₂ molecules.", "Magnetism: no moments.", "r²SCAN had relaxed the crystal to 9.63 Å³ per atom.", "Band gap (r²SCANh): 6.92 eV, indirect, from a point near k = (0, 0.68, 0) to a point near k = (0.19, 0, −0.06). The least direct gap is 7.05 eV, at a point near k = (0.3, 0, −0.13). On this structure r²SCAN's gap is 5.88 eV, and its least direct gap is 6.01 eV. Here k is in the reciprocal axes of the conventional cell."]}, "run_times": {"this_calculation": ["r²SCAN single point, 4 runs (12 atoms): from 2 s (30 k-points) to 10 s (72 k-points, spin-polarised) on 4 vCPUs (AMD EPYC), summing to 24 s.", "r²SCAN relaxation (12 atoms, 72 k-points, 8 steps): 16 s on 4 vCPUs (AMD EPYC).", "r²SCANh relaxation (12 atoms, 30 k-points, 4 steps): 1.9 min on 16 vCPUs (AMD EPYC).", "r²SCAN single point with band energies (12 atoms, 72 k-points, bands at 169 k-points): 3 s on 16 vCPUs (Intel Xeon).", "r²SCAN single point with band energies, 2 runs (12 atoms, 72 k-points): 3 s (bands at 20 k-points) and 3 s (bands at 15 k-points) on 4 vCPUs (AMD EPYC).", "r²SCANh single point with band energies (12 atoms, 48 k-points, bands at 3 k-points): 13 s on 16 vCPUs (AMD EPYC).", "Together these used 38 vCPU-minutes."]}}